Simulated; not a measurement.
{"formula": "K3La2DyTe6", "space_group": "C2/m", "property": "Bader charges", "method": {"name": "r²SCAN+rVV10, with Bader's analysis of the density", "program": "our DFT code", "known_error": "In our tests on ten compounds of lanthanides with 4f in the core, our DFT code's charge on the lanthanide was 0.03 to 0.08 e higher than VASP's, and no other element's differed by more."}, "notes": ["A Bader charge is not an oxidation state: in a salt it's usually smaller, and in an alloy it also counts how the atoms share the space.", "Our own script averages the atoms' charges, and gives any maximum of the density on a bond between two like atoms of a non-metal or metalloid to those atoms.", "The values leave out spin–orbit coupling.", "The remaining notes are on the crystal's structure and ground state.", "Dy is calculated as trivalent, with its 4f electrons held in the core, so their moment and levels are left out. Its PAW file is pslibrary's, regenerated with an added f projector that was set by agreement with VASP.", "The gap in r²SCAN+rVV10 is typically 20 to 30% too narrow, by our tests.", "With spin–orbit coupling a gap in r²SCAN+rVV10 is usually too narrow, so it needn't be nearer the real one than the gap without.", "The ground state's values with spin–orbit coupling are our DFT code's without it, plus the changes that VASP finds in r²SCAN, since our DFT code can't add it with our PAW files that hold 4f electrons in the core."], "caution": "The crystal's structure or ground state is in some doubt; see the notes after the results.", "structure": {"cell": {"a": 7.981, "b": 13.825, "c": 8.514, "beta": 108.24}, "sites": [["K", "2a", 0, 0, 0], ["K", "4g", 0, 0.33, 0], ["La", "4h", 0, 0.1662, 0.5], ["Dy", "2d", 0, 0.5, 0.5], ["Te", "4i", 0.2513, 0, 0.718], ["Te", "8j", 0.2332, 0.339, 0.717]], "relaxed_in": "r²SCAN+rVV10", "starting_structure": "a calculated one from the Alexandria database"}, "values": {"mean_charges_e": {"K": 0.79, "La": 1.76, "Dy": 1.81, "Te": -1.29}, "mean_basin_volumes_Å3": {"K": 22.5, "La": 23.7, "Dy": 18.3, "Te": 52.2}}, "ground_state": {"method": "r²SCAN+rVV10", "program": "our DFT code", "energy_above_hull_meV_per_atom": 5, "magnetic_order_without_4f_moments": "none"}, "notes_on_the_results": {"notes": ["The remaining notes are on the crystal's structure and ground state.", "The ground state's band edges weren't searched for again with spin–orbit coupling, so its gap with that may be too wide."]}, "run_times": {"this_property": ["Our DFT code, r²SCAN+rVV10 single point with Bader charges (12 atoms, 100 k-points): 60 s on 16 vCPUs (Intel Xeon)."]}}